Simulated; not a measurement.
{"material": "amorphous SiO₂/largely crystalline HfO₂ with an oxide layer of 75% Be and 25% Sr", "family": "dipole layers between amorphous silica and largely crystalline hafnia", "design": {"dopant": "Be", "codopant": "Sr", "share": 25}, "added_cations_1e14_per_cm2": {"Be": 5.44, "Sr": 1.81}, "method": "Learned potentials made this structure. NEP89 quenched the two films, and PET-MAD relaxed them, and then, with every mass set to 25 u, melted the middle of the stack at 5000 K, held it at 3200 K for 4.5 ps, cooled it to 1400 K in 9 ps and then to 100 K, and relaxed it. r²SCAN at 500 eV (PAW, Γ point, dipole correction) then relaxed it for up to 12 steps, towards 0.12 eV/Å. Atoms tagged 0 stayed where the potentials put them, and those tagged 2 moved as one body. The undoped stacks' and crystalline oxides' values were calculated beforehand in the DFT code, with the same PAW files. A threshold shift is the vacuum step of a blank, which is the same stack with a layer of HfO₂, less this stack's.", "check_against_measurements": "This method missed its check: for six elements, differences between mean shifts were 0.32 V off, where 0.25 was allowed and predicting no change gives 0.44. That supports a large change's direction, and not its size. The other quantities are unchecked. No measured shift was compared for Be. Measured with Sr alone, in other stacks: the most negative of five caps of unknown dose (Kirsch et al., Applied Physics Letters, 2008), whose shifts were 0.25 to 0.6 V in size (Sivasubramani et al., VLSI Symposium 2007).", "limits": "There is no silicon channel, gate metal or fixed charge, and the layer was put at the interface by hand. The potentials have no explicit long-range electrostatics. PET-MAD's energies favour large dipoles more than r²SCAN's do, so it probably exaggerates differences between layers. The slab's free faces can set its gap. The melt's height is fixed by an assumed volume for each oxide, which the added thickness mostly repeats.", "note": "This is one small glass. Its step scatters from glass to glass by 0.6 to 1.2 V, depending on the layer, so only the mean of many is a prediction. A state's shares are as the DFT code divides it among the atoms, and another division would give other shares.", "zero_of_the_shifts": "The blank only adds HfO₂ to HfO₂, which should shift nothing, yet its vacuum step lies 0.26 ± 0.05 V from that of the stack with no layer, for an unknown cause. So the zero of these shifts is unsure by about that much, and those from the blank were mostly more negative than the measured ones.", "threshold_shift_of_all_cells_V": {"mean": -0.321, "standard_error": 0.072, "cells": 128, "mean_from_the_stack_with_no_layer": -0.056}, "r2SCAN": {"vacuum_step_hafnia_less_silica_eV": -2.421, "slab_gap_eV": 3.898, "highest_filled_state_shares": {"O": 0.95, "Si": 0.03, "Hf": 0.0, "Be": 0.02, "Sr": 0.0}, "lowest_empty_state_shares": {"O": 0.4, "Si": 0.0, "Hf": 0.6, "Be": 0.0, "Sr": 0.0}, "threshold_shift_V": 0.516, "largest_force_left_eV_per_angstrom": 0.046, "dopants": {"Be": {"effective_coordination_number": 3.2, "oxygen_bond_angstrom": 1.585, "share_of_its_oxygens_on_Si": 0.71, "share_of_its_oxygens_on_Hf": 0.47}, "Sr": {"effective_coordination_number": 5.63, "oxygen_bond_angstrom": 2.568, "share_of_its_oxygens_on_Si": 0.67, "share_of_its_oxygens_on_Hf": 0.58}}, "Si_O_Si_bridges": 39, "oxygens_on_one_Si": 18, "O_O_bonds": 0}, "structure_from_the_learned_potentials": {"cell_angstrom": [10.5, 10.5, 28.0], "elements": "O O O O O Si O Si O O O O Si O Si O Si O Si O O O O Si O Si Si Si O Si O O O Si O Si Si O Si Si O O Si O O Si O Si O O O O O O O Si Si O O O O Si O O O O O O Si O O Si O Hf O O O O Hf Hf O O Hf O O Hf O O Hf O Hf O O O O O Hf O Hf O O O O O O O Hf O O O Hf Hf Hf O O Hf O Hf Hf O O O Hf Hf Hf O O O O O O Hf Hf Hf O O Hf O O O O O O Hf O Be Be O O O Sr O Be O Be Be Sr O O Be", "tags": "0001011101010110011000000001011011100000001011011100110001011111101111011222212112112211212122221211222212212112211212122211112221121112111112121111111111111111", "positions_angstrom": [[1.98, 3.914, 8.004], [7.871, 2.614, 8.122], [5.545, 5.747, 6.626], [5.393, 8.298, 10.579], [4.013, 0.08, 6.046], [0.427, 0.347, 11.65], [3.636, 4.213, 10.928], [0.676, 2.831, 13.149], [9.98, 6.447, 5.244], [7.811, 4.762, 12.782], [4.756, 4.007, 8.394], [3.017, 7.412, 11.814], [0.583, 4.335, 8.734], [7.349, 9.79, 9.545], [3.872, 7.685, 10.472], [0.914, 9.46, 8.984], [7.845, 2.907, 6.507], [10.494, 1.867, 12.05], [2.249, 10.181, 9.476], [8.814, 4.104, 5.986], [8.344, 1.584, 5.672], [6.611, 7.559, 8.303], [1.002, 4.284, 5.591], [5.262, 9.753, 6.662], [1.362, 9.98, 6.47], [8.335, 0.04, 6.194], [10.143, 5.045, 6.085], [4.265, 2.793, 15.444], [5.351, 8.254, 6.039], [8.57, 4.393, 14.158], [9.028, 5.54, 15.247], [2.798, 0.661, 8.298], [10.087, 3.819, 13.813], [8.187, 0.004, 10.73], [0.596, 10.091, 13.1], [9.176, 7.733, 5.883], [5.084, 4.227, 6.824], [10.095, 8.07, 7.18], [2.203, 3.553, 6.416], [0.196, 9.522, 7.535], [6.27, 3.27, 6.256], [4.989, 9.603, 8.249], [2.653, 7.195, 13.375], [9.394, 0.018, 7.449], [8.193, 1.64, 10.482], [4.648, 4.872, 9.842], [2.123, 1.965, 6.111], [4.823, 7.937, 15.192], [1.338, 1.932, 14.346], [6.066, 5.131, 10.64], [6.756, 10.362, 6.533], [8.835, 9.25, 5.265], [4.004, 6.364, 9.538], [7.671, 9.832, 12.136], [10.26, 2.956, 8.907], [2.582, 0.539, 6.698], [6.294, 7.138, 6.756], [3.129, 8.908, 9.787], [7.734, 7.048, 6.075], [2.972, 5.657, 13.716], [8.434, 4.327, 10.275], [7.571, 5.376, 11.274], [7.9, 6.959, 11.519], [1.811, 3.744, 12.463], [1.842, 0.444, 10.858], [10.331, 5.324, 7.687], [3.628, 8.236, 14.168], [1.008, 4.908, 10.157], [8.694, 2.894, 9.501], [1.149, 7.475, 13.987], [3.7, 4.014, 6.008], [6.1, 8.819, 9.205], [5.232, 3.793, 16.295], [1.844, 7.284, 21.228], [5.341, 0.601, 22.756], [0.093, 0.914, 20.929], [5.34, 3.408, 22.694], [3.341, 5.339, 17.563], [8.844, 2.034, 21.223], [5.406, 0.868, 17.496], [10.456, 2.306, 16.991], [1.841, 0.601, 22.751], [3.654, 3.652, 18.54], [0.257, 5.171, 17.527], [5.345, 8.661, 22.702], [5.344, 7.285, 21.232], [3.053, 2.684, 16.62], [8.776, 9.902, 18.796], [3.594, 9.95, 22.327], [1.885, 7.948, 19.005], [0.095, 9.952, 22.325], [7.151, 4.95, 17.043], [3.593, 0.916, 20.935], [8.844, 5.849, 22.753], [5.339, 5.848, 22.755], [7.097, 8.693, 20.75], [1.676, 1.082, 16.817], [0.093, 6.168, 20.933], [8.892, 0.858, 17.388], [5.374, 7.394, 18.97], [1.842, 5.848, 22.749], [3.593, 6.168, 20.933], [1.84, 3.408, 22.688], [7.093, 6.169, 20.94], [7.418, 7.602, 16.798], [3.587, 3.438, 20.738], [0.091, 4.697, 22.318], [0.504, 0.003, 18.001], [0.093, 8.688, 20.747], [8.5, 8.219, 14.098], [10.465, 3.543, 18.617], [3.589, 4.698, 22.319], [5.342, 2.034, 21.226], [8.856, 2.207, 19.106], [3.348, 0.136, 17.692], [7.095, 9.951, 22.331], [5.229, 2.217, 18.991], [1.842, 2.033, 21.22], [7.116, 8.766, 18.513], [1.846, 8.659, 22.697], [8.842, 3.41, 22.692], [0.088, 3.439, 20.735], [10.312, 8.836, 14.877], [5.214, 6.003, 17.264], [0.016, 8.676, 18.596], [7.036, 10.297, 17.057], [7.091, 3.442, 20.74], [7.093, 0.919, 20.942], [8.845, 8.66, 22.705], [9.779, 10.155, 10.778], [5.433, 9.912, 18.93], [7.091, 4.699, 22.324], [7.107, 3.643, 18.706], [3.725, 8.802, 18.582], [8.854, 7.404, 19.019], [8.848, 0.602, 22.753], [8.899, 6.084, 17.263], [1.855, 2.668, 18.997], [5.4, 4.709, 18.936], [3.905, 3.226, 13.988], [7.181, 2.276, 17.162], [3.602, 8.692, 20.746], [9.278, 10.499, 15.588], [8.844, 7.287, 21.233], [7.646, 3.248, 14.834], [2.092, 4.309, 10.995], [3.231, 4.247, 13.082], [8.768, 4.745, 18.894], [5.349, 6.415, 15.28], [4.271, 8.071, 16.765], [7.139, 0.566, 14.281], [10.246, 7.858, 16.68], [6.831, 3.586, 16.1], [4.986, 1.318, 15.524], [7.981, 8.208, 12.475], [7.373, 8.089, 15.25], [1.198, 5.276, 15.382], [6.088, 8.88, 14.856], [1.5, 10.132, 15.454], [1.332, 0.428, 14.17]]}, "structure_after_r2SCAN": {"cell_angstrom": [10.5, 10.5, 28.0], "elements": "O O O O O Si O Si O O O O Si O Si O Si O Si O O O O Si O Si Si Si O Si O O O Si O Si Si O Si Si O O Si O O Si O Si O O O O O O O Si Si O O O O Si O O O O O O Si O O Si O Hf O O O O Hf Hf O O Hf O O Hf O O Hf O Hf O O O O O Hf O Hf O O O O O O O Hf O O O Hf Hf Hf O O Hf O Hf Hf O O O Hf Hf Hf O O O O O O Hf Hf Hf O O Hf O O O O O O Hf O Be Be O O O Sr O Be O Be Be Sr O O Be", "tags": "0001011101010110011000000001011011100000001011011100110001011111101111011222212112112211212122221211222212212112211212122211112221121112111112121111111111111111", "positions_angstrom": [[1.98, 3.914, 8.004], [7.871, 2.614, 8.122], [5.545, 5.747, 6.626], [5.372, 8.306, 10.554], [4.013, 0.08, 6.046], [0.467, 0.143, 11.527], [3.689, 4.193, 10.932], [0.832, 2.556, 13.032], [9.98, 6.447, 5.244], [8.059, 4.734, 12.63], [4.756, 4.007, 8.394], [2.946, 7.339, 11.605], [0.583, 4.335, 8.734], [7.334, 9.816, 9.47], [3.889, 7.632, 10.343], [0.914, 9.46, 8.984], [7.845, 2.907, 6.507], [10.507, 1.621, 12.017], [2.297, 10.108, 9.416], [8.814, 4.104, 5.986], [8.344, 1.584, 5.672], [6.611, 7.559, 8.303], [1.002, 4.284, 5.591], [5.262, 9.753, 6.662], [1.362, 9.98, 6.47], [8.335, 0.04, 6.194], [10.143, 5.045, 6.085], [4.445, 2.559, 15.105], [5.351, 8.254, 6.039], [8.794, 4.222, 13.956], [9.254, 5.363, 15.029], [2.798, 0.661, 8.298], [10.299, 3.573, 13.726], [8.217, -0.022, 10.637], [0.684, 9.789, 12.904], [9.176, 7.733, 5.883], [5.084, 4.227, 6.824], [10.095, 8.07, 7.18], [2.203, 3.553, 6.416], [0.196, 9.522, 7.535], [6.27, 3.27, 6.256], [4.989, 9.603, 8.249], [2.756, 6.964, 13.15], [9.394, 0.018, 7.449], [8.239, 1.62, 10.46], [4.713, 4.837, 9.828], [2.123, 1.965, 6.111], [4.99, 7.688, 14.885], [1.55, 1.594, 14.157], [6.106, 5.055, 10.655], [6.756, 10.362, 6.533], [8.835, 9.25, 5.265], [4.096, 6.303, 9.455], [7.727, 9.75, 12.019], [10.26, 2.956, 8.907], [2.582, 0.539, 6.698], [6.294, 7.138, 6.756], [3.127, 8.776, 9.562], [7.734, 7.048, 6.075], [3.142, 5.432, 13.393], [8.465, 4.335, 10.149], [7.646, 5.351, 11.171], [7.915, 6.936, 11.348], [1.924, 3.445, 12.284], [1.932, 0.31, 10.839], [10.331, 5.324, 7.687], [3.765, 7.992, 13.912], [1.033, 4.897, 10.155], [8.713, 2.872, 9.47], [1.282, 7.181, 13.832], [3.7, 4.014, 6.008], [6.099, 8.822, 9.185], [5.406, 3.533, 16.003], [2.029, 7.018, 20.897], [5.526, 0.335, 22.424], [0.278, 0.648, 20.598], [5.525, 3.142, 22.362], [3.518, 5.081, 17.209], [9.029, 1.768, 20.892], [5.575, 0.612, 17.169], [10.639, 2.079, 16.675], [2.026, 0.335, 22.42], [3.843, 3.4, 18.195], [0.466, 4.95, 17.293], [5.53, 8.395, 22.371], [5.53, 7.019, 20.901], [3.222, 2.45, 16.273], [8.956, 9.653, 18.498], [3.779, 9.684, 21.996], [2.072, 7.704, 18.686], [0.28, 9.686, 21.994], [7.327, 4.711, 16.739], [3.778, 0.65, 20.604], [9.029, 5.583, 22.422], [5.524, 5.582, 22.424], [7.282, 8.427, 20.419], [1.844, 0.84, 16.466], [0.278, 5.902, 20.602], [9.088, 0.611, 17.1], [5.553, 7.144, 18.657], [2.027, 5.582, 22.418], [3.778, 5.902, 20.602], [2.025, 3.142, 22.357], [7.278, 5.903, 20.609], [7.576, 7.357, 16.514], [3.772, 3.172, 20.407], [0.276, 4.431, 21.987], [0.681, -0.218, 17.698], [0.278, 8.422, 20.416], [8.632, 8.03, 13.864], [10.654, 3.289, 18.3], [3.774, 4.432, 21.988], [5.527, 1.768, 20.895], [9.034, 1.956, 18.79], [3.529, -0.112, 17.355], [7.28, 9.685, 22.0], [5.412, 1.961, 18.66], [2.027, 1.767, 20.888], [7.292, 8.529, 18.209], [2.031, 8.393, 22.366], [9.027, 3.144, 22.361], [0.273, 3.173, 20.404], [10.456, 8.556, 14.626], [5.408, 5.76, 16.947], [0.205, 8.456, 18.291], [7.218, 10.053, 16.754], [7.276, 3.176, 20.409], [7.278, 0.653, 20.611], [9.03, 8.394, 22.374], [9.784, 10.059, 10.636], [5.603, 9.669, 18.613], [7.276, 4.433, 21.993], [7.282, 3.388, 18.377], [3.899, 8.565, 18.254], [9.033, 7.164, 18.729], [9.033, 0.336, 22.422], [9.096, 5.847, 17.005], [2.046, 2.411, 18.669], [5.572, 4.46, 18.616], [4.135, 3.028, 13.651], [7.367, 2.031, 16.823], [3.787, 8.426, 20.414], [9.494, 10.282, 15.323], [9.03, 7.021, 20.902], [7.825, 3.07, 14.543], [2.109, 4.218, 10.924], [3.462, 4.033, 12.678], [8.942, 4.482, 18.591], [5.527, 6.167, 14.959], [4.455, 7.795, 16.466], [7.322, 0.428, 14.083], [10.399, 7.612, 16.44], [7.004, 3.362, 15.801], [5.148, 1.078, 15.201], [8.041, 8.138, 12.31], [7.516, 7.881, 14.992], [1.521, 5.0, 15.2], [6.234, 8.657, 14.576], [1.693, 9.795, 15.206], [1.521, 0.081, 13.93]]}, "run_times": ["melt and quench of 2 cells with the learned potential PET-MAD, 64 runs (160 atoms): 2,404 to 5,234 s each on 4 vCPUs (AMD EPYC, Intel Xeon).", "r²SCAN relaxation, 128 runs (160 atoms): 104 to 851 s each on 16 vCPUs (AMD EPYC, Intel Xeon).", "HSE06 single point, 4 runs (160 atoms): 372 to 573 s each on 16 vCPUs (AMD EPYC, Intel Xeon)."]}